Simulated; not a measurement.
{"formula": "NiAu2F8", "space_group": "C2", "property": "band gap", "method": {"name": "HSE06, without phonons or spin–orbit coupling, but for the values that name the coupling", "program": "dft", "known_error": "In our tests on 44 magnetic insulators of 3d metals, HSE06 missed the measured gap, mostly an edge of absorption, by 0.7 eV on average, and was usually too wide."}, "notes": ["Whether the gap is direct is judged in the zone of the magnetic cell, which is twice as large as the crystal's primitive cell and folds its bands.", "Excitations within a partly filled d shell can absorb light far below this gap.", "That is with the moments along c, and is only an estimate, since a magnet's band edges may be other states in the two methods.", "The remaining notes are on the crystal's structure and ground state.", "r²SCAN+U+rVV10 can choose the wrong magnetic order, or give one to a crystal that really has none."], "structure": {"cell": {"a": 11.191, "b": 5.324, "c": 5.1, "beta": 92.6}, "sites": [["Ni", "2a", 0, 0, 0], ["Au", "4c", 0.1894, 0.4461, 0.7652], ["F", "4c", 0.0408, 0.2647, 0.7454], ["F", "4c", 0.0924, 0.7566, 0.7872], ["F", "4c", 0.1559, 0.1103, 0.2077], ["F", "4c", 0.221, 0.6434, 0.2714]], "relaxed_in": "r²SCAN+U+rVV10 (U = 2.4 eV on Ni)", "starting_structure": "a calculated one from the Alexandria database"}, "values": {"band_gap_eV": 3.91, "gap_type": "indirect", "least_direct_gap_eV": 3.99, "band_gap_with_spin_orbit_eV": 3.72, "sizes_of_the_largest_moments_within_atomic_spheres_μB": {"Ni": 1.76}}, "ground_state": {"method": "r²SCAN+U+rVV10", "program": "dft", "energy_above_hull_meV_per_atom": 48, "band_gap_eV": 2.35, "band_gap_with_spin_orbit_eV": 2.16, "magnetic_order": "antiferromagnetic"}, "notes_on_the_results": {"notes": ["The gap with spin–orbit coupling is HSE06's, less the 0.19 eV that the coupling takes from the gap in r²SCAN+U+rVV10 on this structure.", "The remaining notes are on the crystal's structure and ground state.", "The crystal lies 48 meV per atom above another structure of this formula, a measured one (COD 1510404) in space group P2_1/c."]}, "run_times": {"this_property": ["HSE06 single point with band energies (22 atoms, 24 k-points, bands at 1 k-point, spin-polarised): 53 s on 16 vCPUs (AMD EPYC)."]}}